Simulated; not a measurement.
{"material": "amorphous Ge₃₀As₂₅Se₄₅", "nominal_atomic_percent": {"As": 25.0, "Ge": 30.0, "Se": 45.0}, "how_its_cells_were_made": "A learned potential (a NEP) cooled 6 melts of about 100 atoms (starting temperature 1200 K) at 0.7 K/ps, under 0.3 GPa, and another, PET-MAD, annealed them. VASP, in r²SCAN+rVV10 without spin, then relaxed each glass's atoms and volume at 0 K. The melts were cooled under a load, which was chosen to bring six trial glasses near their measured densities. So fast a quench leaves more disorder than a real glass has, and the composition may really crystallise or unmix.", "cell": "Number 5 of 6. One cell's values scatter about the glass's.", "atoms_in_the_cell": {"As": 24, "Ge": 29, "Se": 44}, "structure": {"method": "A learned potential's quench, last relaxed in r²SCAN+rVV10 by our DFT code.", "cubic_cell_side_angstrom": 13.836, "positions_angstrom": {"As": [[12.55, 8.23, 0.06], [11.83, 12.85, 5.09], [0.43, 3.56, 0.73], [6.55, 6.99, 2.46], [13.79, 1.19, 0.1], [13.63, 4.31, 4.28], [0.79, 13.81, 2.09], [7.54, 9.17, 3.15], [7.02, 9.99, 11.16], [7.52, 2.46, 0.15], [9.89, 5.85, 5.86], [2.51, 7.92, 4.28], [8.0, 4.94, 0.22], [12.2, 7.44, 4.44], [7.5, 8.51, 13.04], [5.13, 7.7, 12.84], [13.11, 6.08, 2.62], [6.36, 12.17, 0.4], [12.41, 5.61, 6.13], [4.62, 8.2, 1.39], [1.63, 6.82, 2.25], [2.2, 6.0, 5.85], [8.81, 1.88, 11.97], [5.61, 7.04, 4.7]], "Ge": [[1.29, 2.1, 5.82], [0.74, 8.98, 1.3], [11.72, 9.69, 8.13], [13.5, 6.71, 12.09], [8.3, 3.96, 10.85], [5.85, 5.38, 12.92], [1.86, 0.8, 12.41], [3.73, 0.42, 7.3], [2.94, 11.07, 8.23], [9.5, 11.71, 2.37], [11.65, 1.47, 5.3], [9.06, 11.28, 11.44], [9.18, 13.31, 9.75], [2.52, 12.35, 1.05], [8.67, 3.94, 6.89], [9.58, 11.95, 5.92], [13.73, 7.14, 9.48], [11.04, 0.89, 8.6], [13.71, 3.57, 10.44], [13.13, 13.16, 10.6], [2.34, 4.34, 13.22], [8.67, 3.13, 3.46], [5.61, 4.66, 5.04], [6.47, 9.8, 1.03], [4.81, 8.5, 7.78], [0.31, 8.84, 4.88], [12.47, 9.85, 12.05], [3.46, 13.63, 4.21], [7.87, 7.85, 5.61]], "Se": [[1.64, 13.15, 10.58], [2.52, 1.48, 2.79], [10.3, 9.72, 5.97], [8.79, 12.43, 0.03], [0.24, 9.76, 7.0], [4.64, 12.96, 8.96], [0.33, 9.44, 10.45], [12.86, 2.44, 7.08], [12.17, 1.55, 10.82], [11.46, 13.0, 2.71], [3.7, 6.34, 7.67], [2.66, 2.43, 7.88], [1.93, 13.13, 6.0], [12.29, 12.16, 12.64], [5.53, 11.6, 12.08], [6.35, 3.74, 7.17], [9.41, 1.92, 1.58], [12.37, 2.48, 3.29], [5.26, 0.63, 5.44], [8.0, 12.37, 4.09], [12.5, 12.68, 8.41], [4.39, 3.98, 0.43], [9.78, 3.88, 8.97], [3.92, 11.72, 2.89], [7.17, 8.19, 7.89], [9.39, 5.55, 12.2], [3.92, 9.36, 9.77], [3.3, 4.22, 4.59], [2.09, 6.52, 12.38], [6.34, 3.23, 3.23], [8.06, 12.53, 7.7], [11.46, 7.22, 8.57], [2.12, 10.34, 13.66], [12.81, 4.36, 12.78], [2.25, 2.89, 11.24], [4.14, 10.1, 6.22], [9.62, 5.31, 3.54], [3.8, 0.1, 13.53], [13.83, 10.41, 3.05], [10.33, 9.3, 11.12], [9.83, 9.37, 2.33], [6.01, 4.6, 10.64], [7.25, 0.72, 10.57], [9.19, 1.89, 5.53]]}}, "density": {"method": "The volume that VASP's r²SCAN+rVV10 gave after the learned potential's quench.", "known_error": "It was about 4% under the measured density in 32 chalcogenide glasses and films.", "g_per_cm3": 4.63}, "thermal_conductivity": {"method": "Calculated by the harmonic theory of Allen and Feldman, in r²SCAN+rVV10 without spin, by our plane-wave PAW DFT code. That relaxed the cell's atoms again at its volume, to 0.003 eV/Å, and found its force constants by perturbation theory, at 300 eV and Γ. They were interpolated to 4×4×4 wavevectors, with the long-ranged forces of the Born charges. A mode's diffusivity sums its couplings to the others by the heat flux, and we gave that sum's delta function a Gaussian's standard deviation of 0.44 meV, which is four spacings of the lower half of the modes. The modes have Bose–Einstein statistics, and the structure is frozen at every temperature. Anharmonicity, the long free paths of sound waves, any electrons' heat and a film's interfaces are left out.", "known_error": "It usually reads low, and it failed its check on changes. For about 35 chalcogenide glasses and films at room temperature, it gave a median of about 0.75 of the measured value, and 0.6 to 1.15 for eight in ten. Most bulk selenides read about 0.7, as did Ge₂Sb₂Te₅, the best-measured film, while one laboratory's films and two Te-rich glasses mostly read high. It followed the changes among bulk Ge–Ga–Se glasses, but among like tellurides it did worse than assuming none. Other temperatures are unchecked, and many such glasses soften or crystallise below 600 K.", "at_300_k_w_per_m_k": 0.174, "along_x_y_and_z_at_300_k_w_per_m_k": [0.15, 0.201, 0.17], "by_temperature_w_per_m_k": {"100 K": 0.155, "150 K": 0.166, "200 K": 0.17, "250 K": 0.173, "300 K": 0.174, "400 K": 0.175, "500 K": 0.176, "600 K": 0.176}}, "dielectric_response": {"method": "Perturbation theory in r²SCAN+rVV10 by our DFT code, on one shifted k-point, with the ions' part from the harmonic modes at Γ. One soft mode can dominate that part in a cell.", "known_error": "These weren't checked against measurements, and defect levels in a quenched cell's gap can inflate them. In 99 chalcogenide cells the electronic constant was a median 6% above that of a method in VASP, and the static one 9%. In this cell, the program warned that the k-points may be too few for this response.", "electronic_dielectric_constant": 11.0, "static_dielectric_constant": 16.0, "mean_born_charges_e": {"As": 0.11, "Ge": 2.34, "Se": -1.6}}, "run_times": ["r²SCAN+rVV10 relaxation, perturbation theory with a field and Allen–Feldman sums in our DFT code (97 atoms): 899 s on 16 vCPUs (AMD EPYC)."]}